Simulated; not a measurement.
{"formula": "ZrTi4Ru5", "space_group": "P4/mmm", "property": "orbital make-up of the electronic states", "method": {"name": "r²SCAN, with Löwdin's projections of the states", "program": "our DFT code", "known_error": "In our tests on 61 crystals, our DFT code and VASP agreed within 0.05 eV on a centre and 1 point on a share nine times in ten, but another choice of orbitals often changes a share by 10 to 60% of itself, and typically moves a centre by 0.1 eV, or by 0.3 for an early metal's d and 0.7 for a metal's p."}, "notes": ["Our DFT code projects the states on free atoms' orbitals, made orthogonal by Löwdin's method, and our own script averages over energy, so counts and shares are approximate.", "A shell's centre is the mean energy of the middle 80% of its filled states, over all its element's atoms, and its marks are the means around their 10% and 90% points. Its count includes its share of the bonds, so a formally empty shell has one too.", "Energies are from the Fermi level, and states are counted down to −12 eV, or −17 for Zr 4d and Ti 3d. A shell may have gaps between its marks, so its centre is a mean and needn't be a level. Weight in a distant band can pull a mark far out, and the centre too.", "Densities of states are of both spins, and are converged to about 5%, except beside narrow peaks and in dips. Those at the Fermi level are averaged over about 0.1 eV, so beside a steep edge they take in its tail.", "The rest of the states lies in shells that aren't named, such as most elements' outer s, or in no orbital, as between the atoms. Most metals' empty p shells aren't projected on, so their neighbours' counts and shares take in part of that weight."], "values": {"filled_shells": {"Zr 4d": {"electrons_per_atom": 3.0, "centre_eV": -3.04, "lower_mark_eV": -4.7, "upper_mark_eV": -1.0}, "Ti 3d": {"electrons_per_atom": 2.7, "centre_eV": -2.73, "lower_mark_eV": -4.5, "upper_mark_eV": -1.0}, "Ru 4d": {"electrons_per_atom": 7.4, "centre_eV": -2.98, "lower_mark_eV": -4.5, "upper_mark_eV": -1.5}}, "states_at_the_fermi_level_per_eV_per_atom": 0.25, "mean_states_per_eV_per_atom_in_ranges_from_the_fermi_level": {"−1.5 to 0 eV": 0.52, "−0.3 to 0 eV": 0.24, "0 to 0.3 eV": 0.23, "0 to 1.5 eV": 1.25}, "shares_at_the_fermi_level_percent": {"Ti 3d": 43, "Ru 4d": 25, "Zr 4d": 11, "the rest": 21}, "states_at_the_fermi_level_per_eV_per_atom_of_its_element": {"Zr 4d": 0.28, "Ti 3d": 0.27, "Ru 4d": 0.12}}, "structure": {"cell": {"a": 3.103, "c": 15.573}, "sites": [["Zr", "1a", 0, 0, 0], ["Ti", "2g", 0, 0, 0.2061], ["Ti", "2g", 0, 0, 0.4021], ["Ru", "1d", 0.5, 0.5, 0.5], ["Ru", "2h", 0.5, 0.5, 0.1097], ["Ru", "2h", 0.5, 0.5, 0.3045]], "relaxed_in": "r²SCAN", "starting_structure": "a calculated one from the Alexandria database"}, "ground_state": {"method": "r²SCAN", "program": "our DFT code", "energy_above_hull_meV_per_atom": 27, "magnetic_order": "none"}, "notes_on_the_results": {"notes": ["Within 1.5 eV of the Fermi level the density of states, per eV and atom and averaged over about 0.1 eV, is highest (2.26) at +1.10 eV. Within 1.5 eV of the Fermi level it is lowest (0.23) at −0.05 eV."]}, "run_times": {"this_property": ["Our DFT code, r²SCAN single point with density of states (10 atoms, 363 k-points, 2,205-point k-mesh for the density of states): 15 s on 16 vCPUs (AMD EPYC)."]}}